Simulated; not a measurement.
{"formula": "Sb2SeS2", "space_group": "Pnma", "property": "spin–orbit splittings at the band edges", "method": {"name": "r²SCAN with spin–orbit coupling", "program": "dft", "known_error": "In our tests on 11 semiconductors with no atom heavier than tellurium, r²SCAN's split-off energies were typically 5% under the measured ones (in Carrier and Wei, arXiv:cond-mat/0403409), while its gaps are usually too narrow, and its spin splittings have had only one test against measurement (Sakano et al., arXiv:1205.3005)."}, "notes": ["The bands, and so the gap, were made self-consistent with spin–orbit coupling, with no atom moved.", "The crystal has an inversion, which with time reversal keeps every level twofold, so no band's spins are split.", "Coordinates of k are in the reciprocal axes of the conventional cell.", "The remaining notes are on the crystal's structure and ground state.", "Without spin–orbit coupling, a narrow gap in r²SCAN+rVV10 of a compound of Sb, Te, Hg or Tl can be too wide as well as too narrow."], "caution": "The crystal's structure or ground state is in some doubt; see the notes after the results.", "structure": {"cell": {"a": 8.658, "b": 5.49, "c": 11.823}, "sites": [["Sb", "4c", 0.138, 0.25, 0.2345], ["Sb", "4c", 0.1504, 0.25, 0.9054], ["Se", "4c", 0.3411, 0.25, 0.0732], ["S", "4c", 0.3635, 0.25, 0.7662], ["S", "4c", 0.4018, 0.25, 0.3962]], "relaxed_in": "r²SCAN+rVV10", "starting_structure": "a calculated one from the Alexandria database"}, "values": {"r²SCAN_gap_without_the_coupling_eV": 0.54, "r²SCAN_gap_with_the_coupling_eV": 0.53, "valence_top_at": "near k = (0, 0.47, 0)", "conduction_bottom_at": "near k = (0, 0.49, 0.48)", "valence_spin_splitting_meV": 0, "valence_spin_splitting_coefficient_α_eV_Å": 0, "conduction_spin_splitting_meV": 0, "conduction_spin_splitting_coefficient_α_eV_Å": 0}, "measured": ["Measured on Sb2S2Se (alloy, Pnma): band gap 1.42 eV (film, optical transmission)."], "ground_state": {"method": "r²SCAN+rVV10", "program": "dft", "energy_above_hull_meV_per_atom": 89, "magnetic_order": "none"}, "notes_on_the_results": {"notes": ["Without the coupling, neither edge is a threefold level that lies clear of the other bands, so no split-off energy is given.", "The remaining notes are on the crystal's structure and ground state.", "Another structure of this formula, one built by analogy with a form of Sb₂Te₂Se, in space group R-3m, whose strongest bonds, judged by their lengths, form layers, lies 13 meV per atom below the crystal."]}, "run_times": {"this_property": ["r²SCAN single point (20 atoms, 24 k-points): 18 s on 4 vCPUs (Intel Xeon 6975P-C).", "r²SCAN single point (20 atoms, 80 k-points): 13 s on 16 vCPUs (AMD EPYC).", "r²SCAN single point with band energies (20 atoms, 54 k-points, bands at 79 k-points): 18 s on 16 vCPUs (AMD EPYC).", "r²SCAN single point with band energies, 3 runs (20 atoms, 54 k-points): from 24 s (bands at 22 k-points) to 44 s (bands at 35 k-points) on 4 vCPUs, summing to 1.8 min.", "r²SCAN+SOC single point with band energies (20 atoms, 36 k-points, with a search for the band edges over many further k-points): 38 s on 16 vCPUs (AMD EPYC).", "Together these used 27 vCPU-minutes."]}}